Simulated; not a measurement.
{"film": "amorphous Ga–Zn oxide (Ga:Zn = 1:5)", "defect": "an oxygen vacancy", "method": "Plane-wave PAW DFT in VASP 6.6.1, with the potentials In_d, Ga_d_GW, Zn, O and H, at 450 eV, in a periodic amorphous cell of about 72 metal atoms, made self-consistent at the one k-point (¼, ¼, ¼). Each run begins with a rough one in PBEsol, which in a charged cell gives a BRMIX warning, as it starts from neutral atoms. Every run is a single point at a structure that r²SCAN relaxed in our DFT code, in a cell that a learned potential had quenched. A defect's structure is a minimum from a search about one site. It needn't be the lowest there, nor its charge the stable one. The cell has one defect for about 100 O, and a uniform background cancels any charge. Its O are matched to the perfect film's by the least movement, which also names any vacant site, and a distance from the defect is from the nearest of that site and its H. r²SCAN and LAK are meta-GGAs, and HSE06 is a screened hybrid. A quadrupole coupling, as NMR sees it, is C_Q = eQV_zz/h, where V_zz is the largest principal value in size of the electric field gradient at the nucleus, with the atoms at rest and no spin. η is that tensor's asymmetry, from 0 to 1, and near 1 the sign of C_Q means little. Q is 2.85783 for ²H, −25.58 for ¹⁷O, 772 for ¹¹⁵In, 107 for ⁷¹Ga and 122 for ⁶⁷Zn, in mb (Pyykkö, Mol. Phys. 116, 1328, 2018), the last good to 8%. The cores are frozen, so their polarisation is left out. The atoms described are any H, any hydroxyl's O, the nearest metal to any H on metal and, where electrons are trapped, the nearby metal or pair of metals whose spheres gain most s electrons in r²SCAN. Beside an H, those must also match the metals that hold the electrons in our DFT code. If that leaves no O or no metal, the most changed one is added, which is that within 4 Å whose 1s level the defect moves most, up or down. In, Ga and Zn count as bonded to O within 2.65, 2.35 and 2.5 Å, and to H within 2.45, 2.2 and 2.25, and H to O within 1.3.", "film's_making": "The film is modelled by 7 cubic, periodic and stoichiometric cells of 150 atoms, with no surface and no hydrogen of their own. A learned potential cooled each from a melt, at 30 K/ps from 1,900 to 700 K, at no pressure. Most compositions were cooled more slowly, but those like this one then tend to crystallise. 1 more of this film's cells was dropped for beginning to crystallise. r²SCAN relaxed the cells to zero pressure, though a cube keeps a shear stress of about 1 GPa, and aged them: it put a vacancy (neutral, and +2) or a proton at each O, or a hydride beside each metal atom, relaxed, undid that and relaxed again, and kept any form that was over 0.04 eV lower with no O–O or metal–metal bond. A wider search can still find lower ones. A sputtered or ALD film isn't made so, and its structure may differ.", "known_errors": "Against PySCF's r²SCAN with all electrons in 11 small molecules, the gradients at In, Ga and Zn were on average 10 to 12% too small with the usual potentials, and 2 to 4% with semicore ones, which free the next s and p shells. With either they were about 4% too small at O, and 3% too large at H. In four cells of amorphous InGaZnO₄, semicore potentials raised In's by 10%, Ga's by 9% and Zn's by 4%. No value here is corrected for that. In five defects' cells with the usual potentials, a cutoff of 600 eV or four k-points moved an element's in r²SCAN by under 1% on average. No larger cell was tried, and no second code has repeated a film.", "lab_check": "Against seven measured couplings of Zn, Ga and O in crystalline oxides and hydroxides, r²SCAN's median miss was 20%, which misses our bar of 15%, LAK's 20% and HSE06's 18%. r²SCAN's were 20 to 26% too small at three Ga, 43% at the one Zn, and up to 17% too large at three O. With semicore potentials, which we tried afterwards, its median miss was 18%. We found none at In or H, or in a film.", "series": "Quadrupole couplings: oxygen vacancies in amorphous Ga–Zn oxide (Ga:Zn = 1:5)", "cell": {"name": "cell 2, site 72", "atoms_with_no_defect": "Ga12 Zn60 O78", "side_Å": 12.43, "film's_density_g/cm³": 5.27}, "charge": "+2", "metals_about_the_vacant_site_in_the_perfect_film": "GaZn2", "atoms_within_4_Å_of_the_defect_or_described_below,_by_their_numbers_in_this_cell,_xyz_in_Å": "the vacant site: 0.00 0.00 0.00; O 100: -1.27 -1.28 0.43; Zn 23: -0.65 -1.13 -1.49; Ga 0: -0.14 -1.01 1.76; Zn 66: 2.34 0.97 0.07; O 86: 1.19 2.42 0.39; O 138: 1.42 -1.88 1.67; O 95: -0.44 0.35 2.89; O 122: 0.89 -2.25 -1.74; O 121: -1.07 0.04 -2.96; Zn 41: -1.74 1.62 2.14; Ga 7: -0.29 3.20 -0.30; Zn 59: 2.23 -2.49 -0.52; O 84: -1.93 2.83 0.50; O 93: 3.00 0.61 -1.66; Zn 62: -1.97 -3.05 -0.07; O 73: 3.32 0.44 1.57; O 145: -2.08 -2.53 -1.95; Zn 15: -1.78 1.87 -2.85; O 131: -0.67 3.27 -2.04", "nuclei": [{"nucleus": "¹⁷O of atom 100", "is": "the most changed O within 4 Å", "neighbours_(and_how_many_O_each_metal_has)": "Ga at 1.77 Å (3 O), Zn at 1.96 Å (4 O), Zn at 2.02 Å (4 O)", "from_the_defect_Å": 1.86, "in_the_perfect_film": "Ga at 1.81 Å (4 O), Zn at 1.91 Å (4 O), Zn at 2.01 Å (4 O)", "moved_from_there_Å": 1.44, "in_the_perfect_film_in_r²SCAN": {"C_Q_MHz": 4.55, "η": 0.24}, "C_Q_MHz": {"r²SCAN": 5.1, "LAK": 4.89, "HSE06": 5.2}, "η": {"r²SCAN": 0.49, "LAK": 0.43, "HSE06": 0.54}}, {"nucleus": "⁷¹Ga of atom 0", "is": "the most changed metal within 4 Å", "neighbours": "O at 1.77, 1.78 and 1.79 Å; nearest metal Zn at 3.07 Å", "from_the_defect_Å": 2.04, "in_the_perfect_film": "O at 1.81, 1.85, 1.86 and 1.86 Å; nearest metal Zn at 3.03 Å", "moved_from_there_Å": 0.21, "in_the_perfect_film_in_r²SCAN": {"C_Q_MHz": -12.2, "η": 0.35}, "C_Q_MHz": {"r²SCAN": 62.4, "LAK": 62.4, "HSE06": 65.2}, "η": {"r²SCAN": 0.05, "LAK": 0.05, "HSE06": 0.05}}], "other_atoms_within_4_Å": {"columns": "the atom (and its neighbours), its distance from the defect in Å, C_Q in MHz in the perfect film in r²SCAN, the same here in r²SCAN, LAK and HSE06, and η here in r²SCAN", "rows": ["Zn 23 (4 O) 1.98 23.5 21.9 22.3 22.3 0.66", "Zn 66 (3 O, was 4 O) 2.53 18.5 54.9 55.9 55.6 0.06", "O 86 (GaZn2) 2.72 -3.60 4.36 4.07 4.53 0.84", "O 138 (GaZn3) 2.89 -1.46 -3.08 -2.87 -3.27 0.69", "O 95 (Ga2Zn) 2.94 5.34 5.21 4.83 5.42 0.73", "O 122 (Zn3, was Zn4) 2.98 3.09 4.44 4.06 4.63 0.30", "O 121 (Zn4) 3.15 -1.32 1.22 1.21 1.21 0.90", "Zn 41 (4 O) 3.20 26.9 25.6 26.0 26.0 0.65", "Ga 7 (4 O) 3.23 29.7 26.0 25.9 27.0 0.58", "Zn 59 (4 O) 3.38 -30.4 -38.9 -39.2 -41.0 0.92", "O 84 (Ga2Zn2) 3.46 -2.09 -2.30 -2.29 -2.30 0.39", "O 93 (GaZn2) 3.48 -4.58 -4.24 -4.01 -4.40 0.93", "Zn 62 (4 O) 3.63 23.4 -19.8 -20.0 -20.8 0.76", "O 73 (GaZn2, was GaZn3) 3.70 3.48 4.33 3.94 4.55 0.80", "O 145 (Zn5) 3.81 -1.63 -1.03 -1.01 -1.05 0.87", "Zn 15 (4 O) 3.84 -6.6 -7.4 -7.5 -7.9 0.17", "O 131 (GaZn2) 3.91 4.05 3.97 3.63 4.16 0.68"]}, "run_times": ["r²SCAN ground state, with core levels and field gradients, in VASP, 2 runs (149 to 150 atoms): 390 to 541 s each on 16 vCPUs (AMD EPYC).", "LAK ground state, with core levels and field gradients, in VASP (149 atoms): 489 s on 16 vCPUs (AMD EPYC).", "HSE06 ground state, with core levels and field gradients, in VASP (149 atoms): 3,269 s on 16 vCPUs (AMD EPYC)."]}